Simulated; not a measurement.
{"material": "amorphous Sc₀.₈Er₀.₂O₁.₅ on Si", "family": "amorphous insulators on silicon, germanium and other cubic channels", "design": {"channel": "Si", "host": "Sc", "guest": "Er", "share": 0.2, "nitrogen": 0}, "what": "one cell of amorphous Sc₀.₈Er₀.₂O₁.₅", "formula": "Er8Sc32O60", "method": "Quenched from the melt with the learned potential PET-MAD, which also gave the vibrations, and relaxed with its cell in r²SCAN (our DFT code). The gap with vibrations is from one snapshot, so its difference from the gap at rest is noisy. A gap is at Γ. It passes over one filled level for every 20 anions, and up to as many empty ones that are spread over fewer than ten atoms. Our DFT code is version 0.2.0, and VASP is version 6.6.1, in our patched build r10. PET-MAD gives forces in two ways, as the gradient of its energy and by a quicker direct prediction, which needn't agree with it. This cell was quenched with the gradient, and the glasses in the method's own check against measurements with the direct forces. The optical permittivity is from r²SCAN in VASP.", "check_against_measurements": {"summary": "This method failed its check, against internal photoemission from one group on 12 channels and photoemission from seven groups on silicon. Between channels, a change in the insulator's conduction edge over the channel's valence edge was 0.68 eV off (root mean square), where 0.5 was allowed and predicting no change gives 0.70. A change of insulator was 0.69 eV off for electrons, against 0.64, and 0.87 for holes, against 0.92. Without silica, both were about twice as far off as predicting no change. Against internal photoemission, the conduction edges of insulators other than silica lay 0.5 eV too low on silicon, on average, and 0.5 eV too high on germanium. Barriers for holes were 0.7 eV too high on average, and Al₂O₃'s and HfO₂'s on silicon 0.9 to 2.3 eV too high. Nine of the alloy channels weren't compared, SiGe among them. The channel's gap, which the barrier for electrons subtracts, is unchecked, as are the density, the permittivity and the bonds.", "properties": {}}, "known_limit": "Where our DFT code holds a lanthanide's 4f shell in the core, it uses pslibrary's PAW files with an added f projector. That projector was set by agreement with VASP, so a repeat in VASP isn't wholly independent.", "caveats": ["The learned potential treated Er as Y. DFT has Er with its 4f shell in the core, so the edges leave out any 4f levels.", "By our own rule, a cell is partly crystallised if its cations' strongest Bragg peak is over half a perfect crystal's. Glassy ones have 0.15 to 0.4 of it, and some lie between.", "The hybrid's gaps of these glasses can miss those of real films by about 2 eV either way. Silica's is 9.9 eV against a measured 8.9 (Afanas'ev and Stesmans, 2000)."], "quench_ps": 13.8, "partly_crystallised": false, "density_g_cm3": 4.686, "optical_permittivity_zz": 4.01, "gap_ev": {"r2scan": 4.367, "hse06": 5.508, "dielectric_dependent_pbe0": 6.256, "dielectric_dependent_pbe0_with_vibrations": 5.932}, "cations": {"Er": {"anions_around": 6.375, "median_bond_angstrom": 2.254}, "Sc": {"anions_around": 5.625, "median_bond_angstrom": 2.095}}, "largest_force_left_ev_angstrom": 0.026, "structure_from_learned_potential": {"lattice_angstrom": [[11.037, 0.0, 0.0], [0.0, 11.037, 0.0], [0.0, 0.0, 11.037]], "sites_fractional": [["O", 0.1368, 0.2015, 0.2564], ["Sc", 0.764, 0.132, 0.0324], ["O", 0.4971, 0.8141, 0.5383], ["O", 0.9082, 0.6842, 0.0415], ["Sc", 0.8324, 0.6376, 0.6485], ["Sc", 0.1357, 0.7188, 0.287], ["O", 0.9391, 0.0301, 0.4024], ["Sc", 0.4617, 0.437, 0.3881], ["O", 0.3389, 0.8281, 0.3553], ["O", 0.4694, 0.0908, 0.5725], ["Sc", 0.288, 0.9351, 0.1983], ["O", 0.4347, 0.4702, 0.5714], ["Sc", 0.9327, 0.8499, 0.4151], ["O", 0.4854, 0.6188, 0.3738], ["O", 0.432, 0.1263, 0.8331], ["Er", 0.0551, 0.2291, 0.0706], ["Sc", 0.1453, 0.2899, 0.6049], ["Sc", 0.3489, 0.6975, 0.4767], ["O", 0.21, 0.5921, 0.4039], ["Sc", 0.8939, 0.3745, 0.5305], ["O", 0.4434, 0.2589, 0.0668], ["O", 0.6655, 0.3356, 0.7022], ["Sc", 0.6711, 0.8496, 0.9319], ["Er", 0.3154, 0.2823, 0.9063], ["O", 0.1192, 0.239, 0.8674], ["O", 0.3252, 0.0697, 0.3247], ["O", 0.9699, 0.2877, 0.6757], ["O", 0.6243, 0.9332, 0.7585], ["O", 0.4724, 0.8304, 0.9134], ["Sc", 0.7897, 0.9143, 0.6719], ["Sc", 0.9478, 0.5032, 0.0907], ["O", 0.9214, 0.5503, 0.5148], ["Er", 0.6137, 0.142, 0.7129], ["O", 0.7533, 0.0749, 0.5923], ["O", 0.9246, 0.355, 0.9595], ["O", 0.5851, 0.3802, 0.2686], ["O", 0.9454, 0.0749, 0.0058], ["O", 0.304, 0.2925, 0.6992], ["O", 0.7933, 0.7969, 0.5308], ["Sc", 0.3201, 0.2171, 0.2005], ["Sc", 0.1307, 0.3961, 0.2958], ["Sc", 0.7522, 0.3669, 0.8709], ["Er", 0.2364, 0.554, 0.0505], ["O", 0.857, 0.506, 0.78], ["O", 0.6264, 0.7036, 0.04], ["O", 0.3361, 0.4889, 0.8811], ["Sc", 0.3283, 0.1055, 0.673], ["O", 0.4385, 0.5525, 0.0932], ["Sc", 0.1226, 0.073, 0.3779], ["Sc", 0.0936, 0.6058, 0.5509], ["O", 0.7093, 0.3068, 0.0537], ["O", 0.317, 0.3611, 0.3196], ["O", 0.0953, 0.5548, 0.1961], ["O", 0.2607, 0.7404, 0.1453], ["O", 0.7941, 0.7691, 0.8037], ["O", 0.1778, 0.1142, 0.5561], ["O", 0.9627, 0.9667, 0.7004], ["Sc", 0.6467, 0.9623, 0.1999], ["Er", 0.4695, 0.72, 0.1979], ["O", 0.066, 0.8331, 0.9019], ["O", 0.1124, 0.9281, 0.2449], ["O", 0.7556, 0.1267, 0.2174], ["Er", 0.1261, 0.852, 0.7004], ["O", 0.7876, 0.5204, 0.182], ["O", 0.6203, 0.0242, 0.0083], ["Sc", 0.453, 0.9787, 0.4319], ["O", 0.6539, 0.7792, 0.2837], ["Er", 0.9568, 0.1307, 0.8017], ["Sc", 0.7706, 0.3403, 0.2372], ["O", 0.0064, 0.6937, 0.6915], ["Sc", 0.4417, 0.0093, 0.978], ["O", 0.0622, 0.3533, 0.4568], ["O", 0.7836, 0.8879, 0.0888], ["O", 0.4714, 0.9193, 0.158], ["Sc", 0.5027, 0.617, 0.9271], ["O", 0.1383, 0.4686, 0.6728], ["O", 0.3087, 0.9277, 0.717], ["Sc", 0.7722, 0.109, 0.4125], ["O", 0.6168, 0.0095, 0.3736], ["Sc", 0.5791, 0.49, 0.6815], ["O", 0.79, 0.2902, 0.4148], ["O", 0.7692, 0.1737, 0.8497], ["O", 0.9405, 0.7619, 0.2617], ["O", 0.2856, 0.0691, 0.0661], ["O", 0.5996, 0.4686, 0.8996], ["Sc", 0.0222, 0.4184, 0.8171], ["Sc", 0.7745, 0.7005, 0.1627], ["Sc", 0.6314, 0.7222, 0.4573], ["Sc", 0.3125, 0.5156, 0.7046], ["O", 0.2574, 0.6819, 0.6376], ["Er", 0.9845, 0.8856, 0.0821], ["O", 0.2149, 0.3516, 0.0849], ["O", 0.4851, 0.6427, 0.7473], ["O", 0.6765, 0.5823, 0.5666], ["O", 0.0731, 0.5493, 0.9325], ["Sc", 0.5512, 0.3951, 0.088], ["Sc", 0.4643, 0.8312, 0.7274], ["O", 0.96, 0.3514, 0.2009], ["Sc", 0.9615, 0.6917, 0.8722], ["O", 0.0874, 0.7905, 0.4758]]}, "structure_after_r2scan": {"lattice_angstrom": [[11.251, -0.139, -0.139], [-0.139, 10.636, 0.073], [-0.139, 0.073, 11.07]], "sites_fractional": [["O", 0.1379, 0.2058, 0.2602], ["Sc", 0.7654, 0.1245, 0.0354], ["O", 0.4938, 0.8087, 0.5353], ["O", 0.906, 0.6992, 0.0343], ["Sc", 0.8371, 0.6395, 0.6507], ["Sc", 0.1439, 0.7225, 0.2858], ["O", 0.9385, 0.0241, 0.3935], ["Sc", 0.4735, 0.4247, 0.3898], ["O", 0.3315, 0.8182, 0.3548], ["O", 0.4727, 0.0913, 0.5735], ["Sc", 0.2915, 0.9349, 0.1913], ["O", 0.4334, 0.4675, 0.5683], ["Sc", 0.9271, 0.8389, 0.4133], ["O", 0.4883, 0.6124, 0.3687], ["O", 0.4346, 0.1283, 0.8316], ["Er", 0.0522, 0.2454, 0.0809], ["Sc", 0.1319, 0.2745, 0.6135], ["Sc", 0.3534, 0.6794, 0.4742], ["O", 0.1981, 0.5834, 0.4058], ["Sc", 0.8903, 0.3733, 0.5512], ["O", 0.4425, 0.262, 0.0679], ["O", 0.6591, 0.3284, 0.7074], ["Sc", 0.6696, 0.8506, 0.9278], ["Er", 0.3095, 0.2743, 0.9136], ["O", 0.1145, 0.2407, 0.8822], ["O", 0.3255, 0.07, 0.3227], ["O", 0.972, 0.2671, 0.6878], ["O", 0.623, 0.9236, 0.7546], ["O", 0.4701, 0.8236, 0.9082], ["Sc", 0.7909, 0.9189, 0.6687], ["Sc", 0.9505, 0.518, 0.0902], ["O", 0.9221, 0.5567, 0.5154], ["Er", 0.6153, 0.1322, 0.7179], ["O", 0.7429, 0.0784, 0.5888], ["O", 0.9251, 0.3688, 0.9667], ["O", 0.5915, 0.3748, 0.268], ["O", 0.9439, 0.0877, 0.0304], ["O", 0.2929, 0.2905, 0.7056], ["O", 0.7908, 0.8006, 0.5283], ["Sc", 0.319, 0.2257, 0.1998], ["Sc", 0.131, 0.405, 0.3117], ["Sc", 0.7545, 0.362, 0.8692], ["Er", 0.2385, 0.5547, 0.0474], ["O", 0.8608, 0.4827, 0.7544], ["O", 0.6237, 0.7053, 0.0397], ["O", 0.3321, 0.4848, 0.8821], ["Sc", 0.3354, 0.1076, 0.6717], ["O", 0.4386, 0.5483, 0.0896], ["Sc", 0.1234, 0.0637, 0.3732], ["Sc", 0.0943, 0.6043, 0.5566], ["O", 0.7109, 0.3029, 0.0485], ["O", 0.321, 0.3673, 0.3224], ["O", 0.1034, 0.5602, 0.1907], ["O", 0.2709, 0.7395, 0.142], ["O", 0.8014, 0.7691, 0.8], ["O", 0.1759, 0.0902, 0.5598], ["O", 0.9626, 0.9713, 0.6869], ["Sc", 0.6414, 0.9625, 0.2017], ["Er", 0.4707, 0.7139, 0.1955], ["O", 0.0436, 0.8894, 0.9133], ["O", 0.1186, 0.9248, 0.2396], ["O", 0.7505, 0.1309, 0.2224], ["Er", 0.1275, 0.8785, 0.652], ["O", 0.7865, 0.5202, 0.1709], ["O", 0.6142, 0.0231, 0.0033], ["Sc", 0.451, 0.9775, 0.4312], ["O", 0.6558, 0.7759, 0.2801], ["Er", 0.9698, 0.1059, 0.8285], ["Sc", 0.7769, 0.3391, 0.2398], ["O", 0.015, 0.7079, 0.6908], ["Sc", 0.4398, 0.0049, 0.9749], ["O", 0.0569, 0.3502, 0.468], ["O", 0.7801, 0.9013, 0.0887], ["O", 0.4697, 0.9181, 0.1577], ["Sc", 0.4972, 0.6143, 0.9245], ["O", 0.1341, 0.4642, 0.6776], ["O", 0.3059, 0.926, 0.7168], ["Sc", 0.7739, 0.1066, 0.4136], ["O", 0.613, 0.004, 0.3748], ["Sc", 0.5767, 0.4889, 0.6845], ["O", 0.7962, 0.2938, 0.4201], ["O", 0.7811, 0.1568, 0.8502], ["O", 0.9379, 0.7574, 0.2592], ["O", 0.289, 0.0712, 0.059], ["O", 0.6059, 0.4733, 0.8943], ["Sc", 0.0238, 0.4188, 0.8223], ["Sc", 0.772, 0.7035, 0.1576], ["Sc", 0.63, 0.7246, 0.4571], ["Sc", 0.3114, 0.5044, 0.7036], ["O", 0.2606, 0.6792, 0.6285], ["Er", 0.976, 0.8967, 0.0955], ["O", 0.2206, 0.3523, 0.0831], ["O", 0.4761, 0.6356, 0.7443], ["O", 0.6763, 0.5837, 0.5717], ["O", 0.0756, 0.5667, 0.931], ["Sc", 0.5603, 0.3945, 0.0874], ["Sc", 0.4563, 0.8259, 0.722], ["O", 0.9625, 0.3614, 0.209], ["Sc", 0.9751, 0.7267, 0.8705], ["O", 0.0904, 0.8021, 0.4698]]}, "run_times": ["r²SCAN and HSE06 on the channel's crystal in our DFT code (8 atoms): 26 s on 16 vCPUs (Intel Xeon).", "melt and quench of the insulator on the channel with PET-MAD, 10 runs (219 atoms): 713 to 1,562 s each on 16 vCPUs (AMD EPYC, Intel Xeon).", "r²SCAN relaxation of the stack in our DFT code, 10 runs (219 atoms): 120 to 293 s each on 16 vCPUs (AMD EPYC, Intel Xeon).", "melt, quench and vibrations of the glass with PET-MAD, on its energy's gradient, 6 runs (100 atoms): 2,928 to 3,114 s each on 4 vCPUs (AMD EPYC).", "r²SCAN relaxation of the glass in our DFT code, 6 runs (100 atoms): 92 to 384 s each on 16 vCPUs (AMD EPYC, Intel Xeon).", "levels of the glass in our DFT code, once with HSE06 and twice with dielectric-dependent PBE0, 6 runs (100 atoms): 246 to 426 s each on 16 vCPUs (AMD EPYC)."]}